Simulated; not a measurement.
{"material": "amorphous Al₅₆B₄₄ oxynitride with 10% N", "family": "silicate glasses and oxynitrides", "design": {"base": "Al", "second": "B", "second_percent": 44, "third": null, "third_percent": 0, "fourth": null, "fourth_percent": 0, "nitrogen": 10}, "nominal_atomic_percent": {"Al": 23.06, "B": 18.12, "N": 5.88, "O": 52.94}, "method": "The learned potential PET-MAD-S 1.6 cooled 6 melts of about 102 atoms (starting temperature 3200 to 3700 K) at 88 to 100 K/ps, with its pressure corrected to DFT's, to 45% of their starting temperature, and then to 300 K in a few ps. r²SCAN+rVV10 then relaxed each glass's atoms and volume at 0 K. Springs kept the hot anions from pairing. So fast a quench leaves more disorder than a real glass has, and the composition may really crystallise or unmix. VASP then calculated the cells in r²SCAN+rVV10 at one k-point, without spin. A cell counts as relaxed if no force is over 0.15 eV/Å. A learned potential proposes how the ions follow a strain or a field, and directions in which it slides are pinned. That can leave one cell's modulus a fifth too high. The moduli are Voigt's averages, an upper bound. Neighbours are counted within 1.32 times the cation's usual distance to its three nearest anions, and their means are over the cations. The mean bond length averages each kind of bond's median. The formation energy is from the elements' crystals and molecules, whose runs had their own cutoff and k-meshes, with no correction. The electrons' responses are plain r²SCAN's. The spectrum is of independent electrons on a finer mesh, with the empty bands raised by HSE06's shift. Tauc's line is fitted where α is 30,000 to 200,000 per cm, and no gap is given where it ends well below the cells' lowest transitions. The index is at 633 nm, from ε∞ in a finite field, with that spectrum's dispersion.", "check_against_measurements": {"summary": "Against measurements on dense films and bulk glasses of oxides and oxynitrides, this method's mean error, and its root-mean-square error in a change, were: density 1% low and 5% (45 cases); Young's modulus 18% low and 21% (29 cases); index 1% high and 3% (34 cases); dielectric constant κ 3% low and 37% (76 cases); Tauc gap 13% low and 23% (31 cases, and 1 with no value). Over amorphous materials of all sorts, they were 1% high and 2% for 50 bond lengths, and 1% high and 13% for 53 coordination numbers. No formation energy or thermal conductivity was compared.", "properties": {"density": {"bar": "met", "least_change_taken_as_resolved": "12%"}, "Young's modulus": {"bar": "missed, with an error in a change of 21% (23% among films), against a bar of 11% and 64% for predicting no change", "least_change_taken_as_resolved": "26%"}, "refractive index": {"bar": "missed, with an error in a change of 4.1% among films, against a bar of 3.5% and 19% for predicting no change", "least_change_taken_as_resolved": "7%"}, "dielectric constant κ": {"bar": "missed, with an error in a change of 37% (45% among films), against a bar of 15% and 90% for predicting no change", "least_change_taken_as_resolved": "45%"}, "Tauc gap": {"bar": "missed, with an error in a change of 23%, against a bar of 9% and 39% for predicting no change", "least_change_taken_as_resolved": "26%"}, "mean bond length": {"bar": "missed, with an error in a change of 2.7% among films, against a bar of 2% and 22% for predicting no change", "least_change_taken_as_resolved": "4%"}, "mean coordination number": {"bar": "missed, with an error in a change of 13% (15% among films), against a bar of 10% and 69% for predicting no change", "least_change_taken_as_resolved": "17%"}}}, "density_g_per_cm3": {"mean": 2.623, "standard_error": 0.054, "cells": 6}, "youngs_modulus_gpa": {"mean": 112.327, "standard_error": 7.537, "cells": 6}, "refractive_index": {"mean": 1.632, "standard_error": 0.017, "cells": 4}, "static_dielectric_constant": {"mean": 6.211, "standard_error": 0.258, "cells": 4}, "tauc_gap_ev": {"mean": 6.208, "standard_error": 0.074, "cells": 4}, "mean_coordination": {"mean": 3.921, "standard_error": 0.045, "cells": 6}, "mean_bond_length_angstrom": {"mean": 1.677, "standard_error": 0.005, "cells": 6}, "formation_energy_ev_per_atom": {"mean": -2.704, "standard_error": 0.008, "cells": 6}, "reuss_lower_bound_on_youngs_modulus_gpa": 103.084, "neighbours": {"Al": {"N": {"number": 0.475, "median_distance_angstrom": 1.874}, "O": {"number": 4.142, "median_distance_angstrom": 1.819}}, "B": {"N": {"number": 0.495, "median_distance_angstrom": 1.447}, "O": {"number": 2.541, "median_distance_angstrom": 1.381}}, "N": {"Al": {"number": 1.861, "median_distance_angstrom": 1.874}, "B": {"number": 1.528, "median_distance_angstrom": 1.447}}, "O": {"Al": {"number": 1.802, "median_distance_angstrom": 1.819}, "B": {"number": 0.87, "median_distance_angstrom": 1.381}}}, "spectrum": {"note": "Near and below the gap it includes the defect states that so fast a quench leaves.", "photon_energy_ev": [5.2, 5.7, 6.2, 6.7, 7.2, 7.7, 8.2, 8.7, 9.2], "epsilon_2": [0.003, 0.027, 0.047, 0.105, 0.297, 0.588, 0.905, 1.289, 1.658]}, "notes_on_the_results": {"remarks": ["HSE06's highest filled and lowest empty levels at Γ, which may be a defect's, lie 5.17, 5.41, 4.81, 5.18 eV apart in the cells. It puts the six levels on each side of the gap 1.06 eV further apart, on average, than r²SCAN does.", "Tauc's line is fitted to the cells' mean r²SCAN spectrum of independent electrons, raised by that much, where α is 30,000 to 200,000 cm⁻¹. α first reaches 10,000 cm⁻¹ at 6.30 eV and 100,000 cm⁻¹ at 7.60 eV.", "The cells' own indices are 1.609, 1.631, 1.679, 1.608, and those cells' mean density is 2.633 g/cm³."]}, "run_times": ["melt and quench on the learned potential PET-MAD-S 1.6 (with VASP's single points, to correct its pressure), 6 runs (102 atoms): 5,255 to 8,296 s each on 4 vCPUs (AMD EPYC).", "r²SCAN+rVV10 relaxation in VASP, 6 runs (102 atoms): 295 to 498 s each on 16 vCPUs (AMD EPYC).", "r²SCAN response to a field in VASP, 4 runs (102 atoms): 407 to 1,092 s each on 16 vCPUs (AMD EPYC, Intel Xeon).", "r²SCAN+rVV10 force constants in VASP, 4 runs (102 atoms): 540 to 730 s each on 16 vCPUs (AMD EPYC).", "r²SCAN+rVV10 elastic constants in VASP, 6 runs (102 atoms): 583 to 1,322 s each on 16 vCPUs (AMD EPYC).", "HSE06 levels in VASP, 4 runs (102 atoms): 68 to 145 s each on 16 vCPUs (AMD EPYC, Intel Xeon).", "r²SCAN optical spectrum in VASP, 4 runs (102 atoms): 299 to 715 s each on 16 vCPUs (AMD EPYC, Intel Xeon)."]}